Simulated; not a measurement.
{"step": "Hf(CH2)(CH3)* → Hf(CH3)* + CH2*", "face": "HfN(100)", "about": "Part of a network of reactions for the thermal atomic layer deposition of HfN on itself. The slab was cut from the crystal at rev-vdW-DF2's lattice (a = 4.529 Å), and is 6.9 Å thick, with its lowest 50% of atoms held and Hf and N outermost. In rev-vdW-DF2 it had the lowest surface energy of 6 endings with the film's own formula, of 6 low-index faces that aren't polar, each in its smallest cell. In rev-vdW-DF2's tests of this slab with Cl, CO and an adatom, a finer k-mesh than the energies' moved an energy of adsorption by up to 0.02 eV (1.1%), a wider cell (where the site was the same) by 0.01 eV (0.6%), and more held layers by 0.07 eV (3.0%), where the percentages are of those energies' mean size. Its low work function can bring the program's warning of density in the vacuum, but 7.5 Å more vacuum moved the energies of NH₃, NH₂ and Br by at most 0.001 eV (0.1% of their binding). Vibrations are taken on a rigid slab, so by the reduced mass the stretch of a bond to one of its N, other than H's, can be a quarter or more too low.", "method": "Plane-wave PAW DFT in our DFT code. rev-vdW-DF2 made the structures and vibrations, from starts that learned potentials proposed, and r²SCAN+rVV10, optB88-vdW and RPBE are single points on those structures. optB88-vdW is close kin to rev-vdW-DF2, so their agreement shows little, and RPBE has no dispersion, so it binds large fragments too weakly. A star marks what is adsorbed. Each fragment is alone in its cell on a clean face, where a film that grows is crowded and rough. Energies are electronic, with no zero-point energy unless they say so. The slab is Hf40N40, with its lowest 40 atoms held, in a cell of 1.03 nm² by 22.5 Å, with a dipole correction. Its k-mesh is 2×2 shifted for structures and 3×3 for energies, which are extrapolated from a Gaussian smearing of 0.2 eV. Each energy had a search for lower electronic states. rev-vdW-DF2's also tested for a magnet, and the other methods have spin only where it found one. Wavenumbers are with the slab held still, so by the reduced mass the stretch of a bond to one of its atoms is too low, by up to about half where that atom is much the lighter. Reactants and products are each at their lowest found, and apart, from runs that aren't among those timed here. Atoms count as bonded within 1.22 times the sum of their covalent radii plus 0.1 Å, and hollows of different stacking aren't told apart.", "search": "The learned potential PET-MAD began 18 scans and 40 guesses with the bonds half made, and refined the lowest, which it also tried at 24 other places. Another learned potential climbed from 32 copies of the lowest tops. DFT tried 3 of the lowest paths, and a lower one may exist. Moves between sites and conformers are taken to be faster than the step. One calculator jumped between all these structures, which is the likely cause of any warning on its trajectory's energy.", "known_errors": ["Against 15 barriers of small molecules on Ru, Rh, Ir and NiAl, derived from measurements (three are those of functionals that match molecular beams, one of them RPBE), the mean absolute error was 0.41 eV (46% of the mean size) in rev-vdW-DF2, 0.50 (55%) in r²SCAN+rVV10, 0.35 (39%) in optB88-vdW and 0.16 (18%) in RPBE. On average rev-vdW-DF2 put the 7 from the gas 0.56 eV (77%) too low, the 5 splittings on the surface 0.29 eV (31%) too low and the 3 recombinations 0.28 eV (22%) too high. In rev-vdW-DF2, 29 differences between them of over 0.2 eV (0.87 on average) were 58% off, and 86% had the right sign. So rev-vdW-DF2 missed our pass mark (0.2 eV and 25%, with differences under 50% off and 85% right in sign). RPBE met it. Trends between faces are barely tested. No measured case had a halogen, a precursor or a large ligand, or was on Mo or a silicide.", "In all 26 whole reactions that were checked against tabulated enthalpies (of metal halides, carbonyls and RuO₄), all four methods put the way from the gaseous precursor to the film too far uphill, by a mean 1.6 to 1.9 eV a molecule (47% to 57% of the mean size). Their spread doesn't show this error, and how it's shared among the steps is unknown.", "A random 162 steps were searched again on PET-MAD alone, about three times as hard and from another seed. In rev-vdW-DF2 its top was over 0.1 eV lower (about 14% of a typical barrier) in 24, and that much higher in 11. Only 10 of the lower ones were converged saddles that lead to the products, and those were at most 0.5 eV lower.", "As a test of the program alone, VASP made r²SCAN+rVV10 single points on the same structures for 1099 steps of smaller fragments without spin. Its barriers differed from our DFT code's by a mean 0.004 eV (0.6% of their mean size), and by at most 0.03."], "outcome": "The top is a saddle that was converged on DFT's forces, with a negative curvature along its mode. DFT relaxations from its two sides gave the structures before and after it. Those could stop at 0.05 eV/Å, so either may be a shelf and no true minimum.", "top_above_the_reactants_eV": {"rev-vdW-DF2": 1.59, "r²SCAN+rVV10": 1.67, "optB88-vdW": 1.56, "RPBE": 1.64, "range": "0.11 eV, 7% of their mean size (0.11 eV without RPBE)"}, "reaction_energy_eV": {"rev-vdW-DF2": 1.52, "r²SCAN+rVV10": 1.44, "optB88-vdW": 1.47, "RPBE": 1.52, "range": "0.08 eV, 5% of their mean size (0.08 eV without RPBE)", "signs": "agree"}, "rates": {"about": "By transition-state theory, at kT/h over the highest in free energy of the top and the two sides, with no tunnelling, diffusion or count of equivalent paths. Where two fragments meet, a constant is per site, and is to be multiplied by both coverages. The adsorbate's atoms vibrate harmonically on a rigid slab, with imaginary modes and those under 50 cm⁻¹ raised to that, which understates the entropy of what is loosely bound.", "°C": [200, 300, 400], "forward": {"rev-vdW-DF2_zero_point_change_to_the_top_eV": 0.01, "rev-vdW-DF2_prefactor_over_the_top_at_300_°C_per_s": "1.4e+12", "log10_rate_constant_per_s": {"rev-vdW-DF2": [-4.9, -1.9, 0.2], "r²SCAN+rVV10": [-5.7, -2.6, -0.4], "optB88-vdW": [-4.6, -1.7, 0.4], "RPBE": [-5.4, -2.3, -0.2], "range": [1.1, 0.9, 0.8], "range_without_RPBE": [1.1, 0.9, 0.8]}}, "backward": {"rev-vdW-DF2_zero_point_change_to_the_top_eV": -0.01, "rev-vdW-DF2_prefactor_over_the_top_at_300_°C_per_s": "4.4e+12", "log10_rate_constant_per_s": {"rev-vdW-DF2": [12.1, 12.2, 12.3], "r²SCAN+rVV10": [10.3, 10.8, 11.1], "optB88-vdW": [11.8, 12.0, 12.1], "RPBE": [11.5, 11.7, 11.9], "range": [1.8, 1.4, 1.2], "range_without_RPBE": [1.8, 1.4, 1.2]}}}, "in_rev-vdW-DF2": {"apart": {"Hf(CH2)(CH3)*": "Hf to 4 Hf and 1 N; C to 1 Hf (×2)", "Hf(CH3)*": "Hf to 4 Hf and 1 N; C to 1 Hf", "CH2*": "C to 2 Hf"}, "along_the_path": {"before": {"eV_against_the_top_on_the_structures_mesh": -1.23, "parting_Hf1–C2_Å": 2.11, "bonded": "Hf to 4 Hf and 1 N; C to 1 Hf (×2)"}, "top": {"eV_against_the_top_on_the_structures_mesh": 0.0, "parting_Hf1–C2_Å": 3.3, "bonded": "Hf to 4 Hf and 1 N; C to 2 Hf; C to 1 Hf"}, "after": {"eV_against_the_top_on_the_structures_mesh": -0.03, "parting_Hf1–C2_Å": 3.76, "bonded": "Hf to 4 Hf and 1 N; C to 2 Hf; C to 1 Hf"}}, "at_the_top": {"bonds_to_the_slab_Å": {"Hf1–N(s)": [2.11], "Hf1–Hf(s)": [2.97, 3.09, 3.12, 3.17], "C2–Hf(s)": [2.35, 2.4], "C5–Hf(s)": [2.5]}, "own_bonds_Å": {"C2–H3": 1.11, "C2–H4": 1.11, "Hf1–C5": 2.21, "C5–H6": 1.12, "C5–H7": 1.11, "C5–H8": 1.12}, "bader_charge_e": -0.78, "bader_charges_e": {"Hf1": 0.85, "C2": -0.87, "H3": -0.05, "H4": -0.07, "C5": -0.62, "H6": -0.02, "H7": 0.01, "H8": -0.01}, "work_function_eV": {"clean": 2.87, "with_it": 3.19}, "d_band_centre_of_the_bonded_atoms_when_clean_eV": 1.44, "largest_move_of_a_slab_atom_Å": 0.28, "wavenumbers_cm-1": "68i 80 90 127 146 217 260 286 359 417 486 499 562 626 676 1145 1276 1343 1356 2748 2829 2854 2871 2924", "structure_Å": "Hf1 0.00 0.00 2.05; C2 -2.26 2.40 1.91; H3 -3.06 2.13 2.62; H4 -1.40 2.83 2.47; C5 -0.83 -2.00 2.49; H6 0.09 -2.19 3.10; H7 -1.20 -3.02 2.22; H8 -1.61 -1.56 3.15; Hf(s) -1.98 0.99 0.06; Hf(s) 1.16 1.98 -0.07; Hf(s) 2.16 -1.09 0.00; Hf(s) -0.91 -2.12 -0.01; N(s) 0.08 -0.06 -0.06; Hf(s) -2.88 3.87 0.12"}}, "run_times": ["a search for a fragment's poses with the learned potential PET-MAD (88 atoms): 343 s on 16 vCPUs (AMD EPYC).", "a search for a step's saddles with the learned potential PET-MAD (88 atoms): 1,414 s on 16 vCPUs (Intel Xeon).", "rev-vdW-DF2 search for a saddle and its ends in our DFT code, with the learned potential PET-MAD choosing the steps, 2 runs (88 atoms): 473 to 1,026 s each on 16 vCPUs (AMD EPYC, Intel Xeon).", "rev-vdW-DF2 relaxation of a slab in our DFT code (80 atoms): 41 s on 16 vCPUs (AMD EPYC).", "rev-vdW-DF2 single point on a slab in our DFT code, with a search for lower electronic states, 3 runs (80 to 88 atoms): 29 to 698 s each on 16 vCPUs (AMD EPYC, Intel Xeon).", "r²SCAN+rVV10 single point on a slab in our DFT code, with a search for lower electronic states, 2 runs (80 to 88 atoms): 399 to 400 s each on 16 vCPUs (Intel Xeon).", "optB88-vdW single point on a slab in our DFT code, with a search for lower electronic states, 2 runs (80 to 88 atoms): 164 to 173 s each on 16 vCPUs (Intel Xeon).", "RPBE single point on a slab in our DFT code, with a search for lower electronic states, 2 runs (80 to 88 atoms): 51 to 53 s each on 16 vCPUs (AMD EPYC).", "searches for saddles and their ends with a learned potential, and not DFT (88 atoms): 39 s on one shared H100.", "rev-vdW-DF2 force constants of an adsorbate by finite differences in our DFT code, 2 runs (88 atoms): 572 to 763 s each on 16 vCPUs (AMD EPYC, Intel Xeon)."]}